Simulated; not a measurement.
{"film": "amorphous InGaZnO₄ (cooled at 3 K/ps)", "defect": "an oxygen vacancy", "series": "Oxygen vacancies in amorphous InGaZnO₄ (cooled at 3 K/ps), from site to site", "method": "Plane-wave PAW DFT in our DFT code, at the one k-point (¼, ¼, ¼) and at the film's own fixed lattice. r²SCAN found the structures, with the middle of a smooth cutoff at 330 eV in the searches and then at 540 eV. HSE06, DD-PBE0 and HISS are single points at those structures, at 510 eV. DD-PBE0 has 1/ε∞ = 0.275 of exact exchange, by the film's calculated ε∞, and HISS is a double range-separated hybrid. An even number of electrons was relaxed without spin, and then tested for a lower magnetic state in r²SCAN, but in the hybrids only at saddles with a narrow gap. \"HSE06, relaxed\" is no single point, but has each structure converged again in HSE06. At each charge DFT relaxed starting structures about the site, and for a full shell that stayed there a learned potential proposed more. The lowest form at the site was taken, which needn't be the lowest in the cell. Where hops were searched, it then settled, step by step, into any lower minimum that it reaches with its electrons kept, either over less than 0.2 eV or, if that minimum is no hop away, by a way no higher than its lowest hop. Values are for the settled form unless they say otherwise. A vacancy lies at that O site of the perfect film which is left over when all O are matched to those by the least movement, so it can move while trapped electrons stay on some of the same metals. An ionised one often settles at another site, and its main level then includes that move. Annealing, which wasn't done, would let an ionised one find lower sites and the glass close up further about it, and so raise its levels. A formation energy has the Fermi level at the conduction edge, counts O from ½O₂ and H from ½H₂ at rest, and has Kumagai and Oba's correction for a charge's images. A level (q/q′) is the Fermi level at which those charges tie. Levels are counted from the same method's conduction edge in the perfect cell, with its atoms at rest, so a negative one is in the gap and a positive one in the band. That edge is at Γ, from a 2×2×2 mesh. Electrons that spread over more than a quarter of the atoms are the band's, and give no value. Atoms' shares and charges, lengths and harmonic wavenumbers are r²SCAN's. A free energy adds the ideal gas and three modes for each atom that comes or goes, and no other change in the film's vibrations or edges. To see whether the glass itself had relaxed, each full shell's form was undone, with any missing O put back in the best of up to 25 holes. A form one hop away wasn't, and may include such a gain. It's the end of one of the lowest few hops, and others may end lower. In, Ga and Zn count as bonded to O within 2.65, 2.35 and 2.5 Å, and to H within 2.45, 2.2 and 2.25. A bond to O is broken or made if it passes that by 0.15 Å on both sides. Coordinates are in Å from the O, the vacant site, the H or the middle of two H.", "film's_making": "The film is modelled by 8 cubic, periodic and stoichiometric cells of 168 atoms, with no surface and no hydrogen of their own. A learned potential cooled each from a melt, at 3 K/ps from 1,900 to 700 K, at no pressure. r²SCAN relaxed the cells to zero pressure, though a cube keeps a shear stress of about 1 GPa, and aged them: it put a vacancy (neutral, and +2) or a proton at each O, or a hydride beside each metal atom, relaxed, undid that and relaxed again, and kept any form that was over 0.04 eV lower with no O–O or metal–metal bond. A wider search can still find lower ones. A sputtered or ALD film isn't made so, and its structure may differ.", "known_errors": "At 34 sites r²SCAN's search was repeated with twice the effort and another seed. Of their 60 forms, 49 kept their energy within 0.05 eV. Seven came out lower, by up to 0.4 eV (about 30% of r²SCAN's gap), and four higher, by up to 0.75. Forms in five compositions were relaxed again in cells eight times as large, in r²SCAN at the lower cutoff and with no new search. Some bare vacancies then gave their electrons to the band, and fell by 0.4 to 1.5 eV (30% of r²SCAN's gap or more), so the small cell can hold forms that a film wouldn't. They were all three neutral ones whose filled level lay within 0.3 eV of the conduction edge, three of 13 from there to 0.7, and seven of nine at +1 within 0.6, but none of 13 deeper forms. With electrons kept at the defect, 39 levels moved by 0.05 eV (root mean square; 4% of that gap), and 81 formation energies by 0.06, but 20 others, in which more than five atoms move over 0.5 Å, by 0.18 (15%). At the same structures, 16 r²SCAN levels differed in VASP by 0.04 eV, and 40 formation energies by 0.07 (root mean squares; 3 and 5% of the gap). From each method's conduction edge, 29 levels lay on average 0.57 eV higher in r²SCAN than in the RPA with G₀W₀'s edge, and 0.40 higher in HSE06 (19 and 14% of G₀W₀'s gap). DD-PBE0's and HISS's differed from the RPA's by 2 and 5% of it (root mean squares), though their gaps are 17% wider. Where the ionised vacancy barely stays at its site, how far it settles depends on the search. ", "lab_check": "We found no measured thermodynamic level or formation energy of this defect in an amorphous film, so those and their trends with composition are unchecked. In crystalline ZnO, each method makes the vacancy deep, with no stable +1 charge, as is observed. Its filled level's depth there was 32% (1.0 eV) less than its absorption peak's energy in HSE06, which misses our bar of 0.8 eV, and 9 to 11% less in DD-PBE0 and HISS. With no bar set, 53 neutral vacancies' filled levels in amorphous InGaZnO₄ were compared with the mean optical depths of states in two sorts of transistor, which were put down to vacancies only by comparison with DFT. On average HSE06's were 17 and 31% too shallow, DD-PBE0's 36 and 13% too deep, and HISS's within 15%. HSE06's gap of amorphous InGaZnO₄ is 21% under measured ones, and DD-PBE0's and HISS's are 8 to 9% over.", "cell": {"atoms": "In24 Ga24 Zn24 O96", "side_Å": 12.85, "film's_density_g/cm³": 5.88}, "site": "cell 3, site 115 (InGa2), an O that was chosen at random, apart from its cell's others", "that_O_in_the_perfect_film": {"its_metals_(and_how_many_O_each_has)": "Ga at 1.86 Å (4 O), Ga at 1.97 Å (5 O), In at 2.12 Å (5 O)", "Bader_charge_e": -1.3, "electron's_potential_energy_over_the_mean_at_O_eV": -0.12, "atoms_within_3.5_Å_xyz": "O 0.00 0.00 0.00; Ga 0.97 1.40 -0.74; Ga -0.35 -1.07 1.62; In -1.96 -0.05 -0.80; O -2.13 -0.25 1.57; O -0.35 1.63 -2.08; O 0.49 -2.64 0.86; O 1.25 -0.83 2.55; O 2.65 1.04 -1.36; O 0.86 3.04 0.07; O -2.39 -2.05 -0.45; In 2.53 -1.11 -1.81; O 0.98 -0.93 -3.09; O -0.02 2.10 2.68; Ga -0.57 3.20 1.25; Ga 2.34 -2.19 1.39"}, "cell's_gap_eV": {"r²SCAN": 1.47, "HSE06": 2.58, "DD-PBE0": 3.52, "HISS": 3.5, "HSE06, relaxed": 2.67}, "calculated_static_permittivity_in_the_correction": 12.8, "charges": [{"charge": "+2", "starting_structures": "29, of which 1 went to another place or bonding", "has_settled_at_another_O_site": {"its_metals_(and_how_many_O_each_has)": "Zn at 1.88 Å (4 O), Ga at 1.93 Å (5 O), Zn at 1.93 Å (4 O)", "Bader_charge_e": -1.29, "electron's_potential_energy_over_the_mean_at_O_eV": 0.35}, "from_the_chosen_site_Å": 4.86, "film's_change": {"furthest_move": "O by 2.60 Å", "move_over_0.5_Å": "7 O, 2 Zn and 1 In", "bonds_broken": "2 In–O, 2 Ga–O and 5 Zn–O", "bonds_made": "2 In–O, 3 Ga–O and 5 Zn–O"}, "atoms_within_3.5_Å_xyz": "Zn 1.68 0.38 -1.15; O 0.52 1.92 -0.75; Ga -0.55 1.90 0.78; O -1.23 -1.61 -1.37; O -2.18 1.15 0.26; O 0.92 1.51 1.81; O 2.70 -0.19 0.47; Zn -1.55 -2.39 0.35; In -2.42 0.09 -1.59; Ga 1.72 0.00 2.54; O -0.80 0.55 -2.94; Ga -0.08 -1.43 -2.83; O -2.24 -1.41 1.89; O 1.69 -0.90 -2.65; O 1.65 -1.87 2.33", "formation_energy_eV": {"r²SCAN": 2.26, "HSE06": 2.43, "DD-PBE0": 3.25, "HISS": 3.32, "HSE06, relaxed": 2.48}, "of_which_the_images'_correction_in_r²SCAN_eV": 0.39, "formation_energy_at_the_chosen_site,_before_it_settles_eV": {"r²SCAN": 3.3, "HSE06": 3.59, "DD-PBE0": 4.45, "HISS": 4.75, "HSE06, relaxed": 3.6}}, {"charge": "+1", "starting_structures": "3, of which 3 gave electrons to the conduction band", "no_form": "r²SCAN found none here, and the hybrids weren't tried."}, {"charge": "0", "starting_structures": "28, of which 4 gave electrons to the conduction band", "trapped_electrons": {"of_the_highest_filled_level": "In with 4 O has 20% (and gains 0.60 e), Ga with 3 O has 18% (and gains 0.55 e)", "closest_of_those_metals": "In–Ga at 2.82 Å, against 3.27 in the perfect film"}, "film's_change": {"furthest_move": "O by 0.48 Å", "bonds_broken": "1 Zn–O", "bonds_made": "1 Zn–O"}, "atoms_within_3.5_Å_xyz": "Ga 0.73 1.31 -0.76; In -1.71 -0.09 -0.75; Ga -0.41 -1.29 1.95; O 0.50 -2.28 0.63; O -1.99 -0.29 1.67; O 2.49 0.84 -1.08; O 1.26 -0.83 2.58; O -0.05 1.82 -2.40; O 0.79 3.02 -0.01; O -2.44 -2.03 -0.43; In 2.54 -1.15 -1.82; O 0.01 2.14 2.67; O 1.02 -0.93 -3.15; Ga 2.33 -2.14 1.35; Ga -0.57 3.22 1.23", "trapped_electrons'_Kohn–Sham_level_eV": {"r²SCAN": -1.05, "HSE06": -1.73, "DD-PBE0": -2.59, "HISS": -2.34, "HSE06, relaxed": -1.75}, "formation_energy_eV": {"r²SCAN": 3.97, "HSE06": 3.75, "DD-PBE0": 3.8, "HISS": 4.13, "HSE06, relaxed": 3.74}, "a_lower_form_one_hop_away": {"hop": "the vacancy moves", "barrier_in_r²SCAN_eV": 1.61, "formation_energy_eV": {"r²SCAN": 3.74, "HSE06": 3.6, "DD-PBE0": 3.65, "HISS": 4.0}}}], "level_(+2/0)_from_the_conduction_edge_eV": {"r²SCAN": 0.85, "HSE06": 0.66, "DD-PBE0": 0.27, "HISS": 0.4, "HSE06, relaxed": 0.63}, "that_level_with_the_lower_forms_one_hop_away_eV": {"r²SCAN": 0.74, "HSE06": 0.58, "DD-PBE0": 0.2, "HISS": 0.34}, "stable_charge_at_the_conduction_edge,_before_any_hop": {"r²SCAN": "+2", "HSE06": "+2", "DD-PBE0": "+2", "HISS": "+2", "HSE06, relaxed": "+2"}, "those_methods_agree_on_it": true, "levels_with_every_charge_at_the_chosen_site_eV": {"(+2/0)": {"r²SCAN": 0.33, "HSE06": 0.08, "DD-PBE0": -0.33, "HISS": -0.31, "HSE06, relaxed": 0.07}}, "notes": ["At charge +2, the film doesn't go back once the defect is undone, but in r²SCAN stays 0.08 eV over where it began."], "note_on_the_runs": "A run of rough relaxations has up to four, with the time of all and the steps of the longest.", "run_times": ["rough r²SCAN relaxations of a search, in our DFT code, 35 runs (167 to 168 atoms): 49 to 687 s each on 8 vCPUs (AMD EPYC).", "relaxations with a learned potential, and not DFT, 2 runs (167 atoms): 5 to 7 s each on one shared H100.", "r²SCAN relaxation and single point, in our DFT code, 5 runs (167 to 168 atoms): 168 to 648 s each on 8 vCPUs (AMD EPYC, Intel Xeon).", "single points in HSE06, DD-PBE0, HISS, with the search for lower states, in our DFT code (167 atoms): 41 s on one H100.", "HSE06 relaxation and single point, in our DFT code (167 atoms): 28 s on one H100.", "rough r²SCAN relaxations of a search, in our DFT code, 8 runs (167 to 168 atoms): 253 to 3,562 s each on 4 vCPUs (AMD EPYC, Intel Xeon).", "single points in HSE06, DD-PBE0, HISS, with the search for lower states, in our DFT code, 3 runs (167 to 168 atoms): 37 to 49 s each on one H200.", "HSE06 relaxation and single point, in our DFT code, 3 runs (167 to 168 atoms): 23 to 31 s each on one H200.", "the molecule O₂ in each method, in our DFT code (2 atoms): 256 s on 8 vCPUs (AMD EPYC).", "r²SCAN force constants by finite differences, in our DFT code (168 atoms): 298 s on 8 vCPUs (AMD EPYC).", "single points in r²SCAN, HSE06, DD-PBE0, HISS, with the search for lower states, in our DFT code (168 atoms): 117 s on one H200.", "single points in HSE06, with the search for lower states, in our DFT code (168 atoms): 40 s on one H200."]}